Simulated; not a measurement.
{"formula": "Sc2MgO", "space_group": "R-3m", "property": "Bader charges", "method": {"name": "r²SCAN, with Bader's analysis of the density", "program": "our DFT code", "known_error": "In our tests on over 100 crystals, our DFT code's and VASP's mean charges of an element differed by 0.01 e in the median, and by about 0.3 e at most, in perchlorates, where our DFT code's match a calculation with all the electrons."}, "notes": ["A Bader charge is not an oxidation state: in a salt it's usually smaller, and in an alloy it also counts how the atoms share the space.", "Our own script averages the atoms' charges, and gives any maximum of the density on a bond between two like atoms of a non-metal or metalloid to those atoms.", "Electrons between the atoms, as in an electride, count as an atom's unless the density has a maximum there."], "structure": {"cell": {"a": 3.229, "c": 22.915}, "sites": [["Sc", "6c", 0, 0, 0.2194], ["Mg", "3a", 0, 0, 0], ["O", "3b", 0, 0, 0.5]], "relaxed_in": "r²SCAN", "starting_structure": "a calculated one from the Alexandria database"}, "values": {"mean_charges_e": {"Sc": null, "Mg": null, "O": null}, "mean_basin_volumes_Å3": {"Sc": 13.8, "Mg": 15.1, "O": 12.3}, "electrons_outside_the_atoms_per_formula_unit": null}, "ground_state": {"method": "r²SCAN", "program": "our DFT code", "energy_above_hull_meV_per_atom": 60, "magnetic_order": "none"}, "notes_on_the_results": {"notes": ["The density has maxima away from the nuclei, whose 1.58 electrons per formula unit belong to no atom.", "Some are so faint that a small change of the density could remove them. Sc has +1.23 e with them and about +0.89 without, Mg has +0.71 e with them and about +0.48 without and O has −1.60 e with them and about −2.27 without, so these charges are not settled.", "The basins leave out 20% of the cell, where the density is under 0.001 electrons per bohr³ or belongs to no atom."]}, "run_times": {"this_property": ["Our DFT code, r²SCAN single point with Bader charges (4 atoms, 3,267 k-points): 24 s on 4 vCPUs (AMD EPYC)."]}}